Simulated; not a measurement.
{"formula": "CaScZn2", "space_group": "P4/mmm", "property": "relaxed structure and formation energy", "method": {"name": "r²SCAN", "program": "dft", "known_error": "On alloys and other crystals with few anions or none in our tests, it missed measured formation enthalpies by 0.05 eV per atom and volumes by 1.5% on average. Its competing phases and elements may have used any of our builds. Put on one zero, their energies agreed within 0.13 meV per atom in nine of ten, but about one magnetic run in fifty ended in another state."}, "notes": ["A learned potential took the relaxation's first steps, and DFT finished it. No distortion of lower symmetry was looked for, except any that an order of spins or orbitals brings, so the crystal may be unstable against one.", "The hull is built from a list of measured and predicted phases of these elements, in the same method. Most of those were relaxed by a learned potential and then loosely by DFT, which in a few left the potential's cell as it was.", "In our tests the cohesive energies of 22 transition metals missed by 0.4 eV per atom on average, and a compound carries its elements' errors in proportion.", "The states at the Fermi level are averaged over about 0.1 eV.", "The formation energy is relative to fcc Ca, hcp Sc (ferromagnetic in r²SCAN, unlike the real metal; the moments lower that metal by about 40 meV per Sc atom) and hcp Zn."], "values": {"formation_energy_eV_per_atom": -0.317, "energy_above_hull_meV_per_atom": 12, "cohesive_energy_eV_per_atom": 2.58, "band_gap_eV": 0.0, "states_at_fermi_level_per_eV_per_atom": 0.59, "unenhanced_sommerfeld_coefficient_mJ_per_K2_per_mol_of_atoms": 1.38, "density_g_per_cm3": 4.24, "volume_Å3_per_atom": 21.11, "magnetic_order": "none", "dimensions_of_bonding": 3, "is_polar": false, "nearest_neighbours_Å": {"Sc–Zn": 2.86, "Ca–Zn": 3.19}, "neighbours": {"Ca": "8 Zn at 3.19 Å, 4 Ca at 3.48 Å and 2 Sc at 3.49 Å", "Sc": "8 Zn at 2.86 Å, 4 Sc at 3.48 Å and 2 Ca at 3.49 Å", "Zn": "4 Sc at 2.86 Å, 1 Zn at 2.91 Å and 4 Ca at 3.19 Å"}, "lowest_mixture_of_other_formulas": [{"formula": "ScZn", "space_group": "Pm-3m", "share_of_atoms": 0.5, "formation_energy_eV_per_atom": -0.407, "structure_is_from": "the Materials Project"}, {"formula": "CaZn", "space_group": "Pnma", "share_of_atoms": 0.5, "formation_energy_eV_per_atom": -0.252, "structure_is_by_analogy": true}], "energy_above_that_mixture_meV_per_atom": 12}, "structure": {"cell": {"a": 3.481, "c": 6.972}, "sites": [["Ca", "1a", 0, 0, 0], ["Sc", "1b", 0, 0, 0.5], ["Zn", "2h", 0.5, 0.5, 0.2911]], "relaxed_in": "r²SCAN", "before_relaxation": {"source": "a calculated one from the Alexandria database", "space_group": "P4/mmm", "cell": {"a": 3.51, "c": 6.982}, "sites": [["Ca", "1a", 0, 0, 0], ["Sc", "1b", 0, 0, 0.5], ["Zn", "2h", 0.5, 0.5, 0.2887]]}}, "notes_on_the_results": {"notes": ["Another structure of this formula, one built by analogy with a form of ScMgZn₂, in space group Fm-3m, lies 71 meV per atom above the crystal.", "No lower state came from starting with parallel or opposed spins."]}, "run_times": {"relaxation_and_ground_state": ["The learned potential PET-MAD, first guess at the structure, which DFT may not use (4 atoms): 10 s on 4 vCPUs (AMD EPYC).", "r²SCAN single point, 12 runs: from 5 s (4 atoms, 400 k-points, light settings) to 13 s (8 atoms, 250 k-points, spin-polarised, light settings) on 4 vCPUs (AMD EPYC), summing to 97 s.", "r²SCAN relaxation (4 atoms, 432 k-points, 5 steps): 11 s on 4 vCPUs (AMD EPYC).", "r²SCAN relaxation (4 atoms, 2,560 k-points, 4 steps): 7 s on 16 vCPUs (AMD EPYC).", "r²SCAN single point with band energies (4 atoms, 512 k-points, bands at 228 k-points): 9 s on 4 vCPUs (AMD EPYC).", "Together these used 10 vCPU-minutes."]}}